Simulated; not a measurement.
{"material": "VH₂ on 3C-SiC(110)", "family": "contacts to silicon carbide", "design": {"semiconductor": "3C-SiC", "face": "(110)", "contact": "VH2"}, "name": "VH₂ on 3C-SiC(110)", "semiconductor": "3C-SiC", "semiconductor_face": "(110)", "contact": "VH2", "contact_structure": "relaxed from COD 1538936", "contact_space_group": "Fm-3m", "spin": "none, so any magnetic order is left out", "terminating_element": null, "segregated_element": null, "method": "Periodic cells of alternating semiconductor and contact, each with two interfaces and its own orientation of the contact, which takes the strain. The learned potential PET-MAD chose each cell's endings and arrangement. Our DFT code then relaxed all but the semiconductor's middle in r²SCAN (PAW, 480 eV). A barrier joins r²SCAN's Fermi level to the bulk's HSE06 band edges through the electrostatic potential in that middle, with spin–orbit coupling in the valence edge. It and the interface energy are means of the cell's two interfaces. The interface energy is against the bulk semiconductor and the strained contact, whose strain energy is the learned potential's, at the chemical potentials given, which are in the middle of any range that is left free, and against the pure element for any added atoms. That with no reservoir has each cell at the potentials that favour it least, of those that the two crystals allow. A relaxation has settled once its forces are under 0.12 eV/Å and the next step promises under 0.03 eV, or once they are under 0.35 eV/Å and two steps have gained under 0.03 eV.", "check_against_measurements": {"summary": "This method failed its comparison with measurements on such contacts. Against 8 published barriers of cleanly laid or reacted contacts on bare 6H-SiC, it was 0.39 eV off (root mean square), and 0.18 eV too high on average. Seven more, on oxygen-covered 3C-SiC, were 0.71 eV too low. Over all 15, the difference between two contacts was 0.51 eV off, which is worse than the 0.41 eV of predicting none, and had the right sign in only 12 of 23 pairs that differ by 0.2 eV or more. Most compounds, and interface energies, are unchecked. The calculated gaps are 0.11 to 0.14 eV under the measured ones in Hara's thesis (Kyoto University). So these values are this method's, and aren't known to be a real contact's.", "properties": {}}, "notes": ["every interface is clean and at 0 K; the search lets the outer 3 to 4 Å of each crystal mix, which for a reactive metal can take up most or all of the contact, as that may be only 11 Å thick", "the search is short and can miss the lowest arrangement, and the barriers have no image lowering or band bending", "the k-mesh is shifted to leave out the zone's centre, so states at a band's very edge aren't sampled; a negative barrier means that the Fermi level lies in the band, and its size is rough", "VASP supplied the band edges' small steps from the k-mesh to the true extrema, and the spin–orbit shift"], "caution": "Some of these results are doubtful; see the notes after them.", "electron_barrier_eV": 0.33, "hole_barrier_eV": 1.89, "hse06_band_gap_eV": 2.22, "interface_energy_J_per_m2": 1.83, "interface_energy_with_no_reservoir_J_per_m2": 2.15, "values_are": "means over the cells", "cells_without_a_result": 0, "barrier_standard_error_eV": 0.25, "barrier_standard_error_is": "from these cells' scatter", "chemical_potentials_against_the_elements_eV": {"Si": -0.36, "C": -0.36, "V": -0.35, "H": -0.18}, "cells": [{"contact_face": "(100)", "contact_strains_percent": [4.0, -2.0], "area_angstrom2": 53.6, "formula": "C52H72Si52V46", "electron_barrier_eV": -0.04, "hole_barrier_eV": 2.26, "interface_energy_J_per_m2": 1.84, "k_mesh": [4, 4, 1], "largest_force_eV_per_angstrom": 0.093, "relaxation_settled": true, "thickest_mixed_layer_angstrom": 0.0, "contact_atoms": 118, "contact_atoms_over_3.6_angstrom_from_the_semiconductors": 78, "structure_from_the_learned_potential": {"lattice_angstrom": [[6.157, 0.0, 0.0], [0.0, 8.707, 0.0], [0.003, 4.363, 34.666]], "species": ["H", "H", "H", "H", "H", "H", "H", "H", "H", "H", "H", "H", "V", "V", "V", "V", "V", "V", "H", "H", "H", "H", "H", "H", "H", "H", "H", "H", "H", "H", "V", "V", "V", "V", "V", "V", "V", "V", "Si", "Si", "C", "C", "Si", "Si", "C", "C", "Si", "C", "C", "Si", "C", "C", "Si", "Si", "C", "C", "C", "C", "Si", "Si", "Si", "Si", "Si", "C", "Si", "C", "Si", "C", "Si", "C", "Si", "C", "Si", "C", "Si", "C", "Si", "C", "Si", "C", "Si", "C", "Si", "C", "Si", "C", "Si", "C", "Si", "C", "Si", "C", "Si", "C", "Si", "C", "Si", "C", "Si", "C", "Si", "C", "Si", "C", "Si", "C", "Si", "C", "Si", "C", "Si", "C", "Si", "C", "Si", "C", "Si", "C", "Si", "C", "Si", "C", "Si", "C", "Si", "C", "Si", "Si", "C", "C", "Si", "Si", "C", "C", "C", "C", "Si", "Si", "C", "C", "Si", "Si", "V", "V", "V", "V", "V", "V", "V", "V", "H", "H", "H", "H", "H", "H", "H", "H", "H", "H", "H", "H", "V", "V", "V", "V", "V", "V", "H", "H", "H", "H", "H", "H", "H", "H", "H", "H", "H", "H", "V", "V", "V", "V", "V", "V", "H", "H", "H", "H", "H", "H", "H", "H", "H", "H", "H", "H", "V", "V", "V", "V", "V", "V", "H", "H", "H", "H", "H", "H", "H", "H", "H", "H", "H", "H", "V", "V", "V", "V", "V", "V"], "cartesian_positions_angstrom": [[3.082, 2.446, -15.062], [0.003, 2.446, -15.062], [3.082, 5.402, -15.011], [0.003, 5.402, -15.011], [0.003, 8.292, -14.98], [3.081, 8.292, -14.98], [1.544, 3.924, -15.004], [4.623, 3.924, -15.004], [1.544, 1.036, -14.941], [4.622, 1.036, -14.941], [4.622, 6.839, -14.92], [1.544, 6.839, -14.919], [0.003, 3.885, -14.021], [3.082, 3.885, -14.021], [0.004, 1.063, -13.933], [3.082, 1.064, -13.933], [3.082, 6.852, -13.856], [0.004, 6.852, -13.856], [1.542, 3.812, -13.072], [4.621, 3.812, -13.071], [3.083, 5.31, -12.959], [0.004, 5.31, -12.959], [1.542, 1.121, -12.925], [4.621, 1.121, -12.925], [4.62, 6.844, -12.906], [1.541, 6.844, -12.906], [0.003, 8.36, -12.852], [3.081, 8.36, -12.852], [0.006, 2.482, -12.817], [3.085, 2.482, -12.817], [4.621, 5.234, -11.979], [1.543, 5.234, -11.979], [4.618, 8.384, -11.847], [1.54, 8.384, -11.847], [4.626, 2.523, -11.795], [1.547, 2.523, -11.795], [0.005, 6.628, -10.671], [3.084, 6.628, -10.671], [3.074, 4.128, -10.13], [-0.004, 4.128, -10.13], [4.62, 1.203, -10.092], [1.542, 1.203, -10.092], [3.081, 0.202, -9.939], [0.002, 0.202, -9.939], [1.537, 5.385, -9.898], [4.616, 5.385, -9.898], [4.617, 2.181, -8.488], [3.08, 7.622, -8.494], [0.002, 7.622, -8.494], [1.539, 2.181, -8.488], [3.077, 3.237, -8.459], [-0.001, 3.236, -8.459], [4.62, 6.534, -8.42], [1.541, 6.534, -8.42], [4.619, 1.08, -6.949], [1.54, 1.08, -6.949], [4.618, 5.441, -6.915], [1.539, 5.441, -6.915], [3.079, 4.349, -6.932], [0.0, 4.348, -6.932], [3.079, 0.004, -6.925], [0.001, 0.004, -6.925], [4.618, 6.53, -5.374], [3.079, 3.263, -5.398], [4.618, 2.174, -5.388], [3.079, 7.618, -5.396], [1.54, 6.53, -5.374], [6.157, 3.263, -5.398], [1.539, 2.174, -5.388], [6.157, 7.618, -5.396], [0.0, 0.0, -3.848], [4.618, 5.442, -3.848], [0.0, 4.354, -3.848], [4.618, 1.088, -3.848], [3.079, 0.0, -3.848], [1.539, 5.442, -3.848], [3.079, 4.354, -3.848], [1.539, 1.088, -3.848], [1.539, 2.177, -2.309], [0.0, 7.619, -2.309], [1.539, 6.531, -2.309], [0.0, 3.265, -2.309], [4.618, 2.177, -2.309], [3.079, 7.619, -2.309], [4.618, 6.531, -2.309], [3.079, 3.265, -2.309], [3.079, 4.354, -0.77], [1.539, 1.088, -0.77], [3.079, 0.0, -0.77], [1.539, 5.442, -0.77], [6.157, 4.354, -0.77], [4.618, 1.088, -0.77], [6.157, 0.0, -0.77], [4.618, 5.442, -0.77], [4.618, 6.531, 0.77], [3.079, 3.265, 0.77], [4.618, 2.177, 0.77], [3.079, 7.619, 0.77], [1.539, 6.531, 0.77], [0.0, 3.265, 0.77], [1.539, 2.177, 0.77], [0.0, 7.619, 0.77], [0.0, 0.0, 2.309], [4.618, 5.442, 2.309], [0.0, 4.354, 2.309], [4.618, 1.088, 2.309], [3.079, 0.0, 2.309], [1.539, 5.442, 2.309], [3.079, 4.354, 2.309], [1.539, 1.088, 2.309], [1.539, 2.177, 3.848], [0.0, 7.619, 3.848], [1.539, 6.531, 3.848], [0.0, 3.265, 3.848], [4.618, 2.177, 3.848], [3.079, 7.619, 3.848], [4.618, 6.531, 3.848], [3.079, 3.265, 3.848], [3.079, 4.356, 5.379], [1.54, 1.084, 5.378], [3.079, -0.009, 5.391], [1.539, 5.433, 5.405], [0.0, 4.356, 5.379], [4.618, 1.084, 5.379], [0.0, -0.009, 5.391], [4.618, 5.433, 5.405], [4.619, 2.178, 6.884], [1.54, 2.178, 6.884], [6.156, 7.586, 6.916], [3.078, 7.586, 6.916], [4.617, 6.53, 6.947], [1.539, 6.531, 6.948], [3.079, 3.268, 6.95], [0.001, 3.268, 6.95], [4.616, 1.024, 8.36], [1.538, 1.024, 8.36], [3.079, 4.553, 8.394], [0.001, 4.553, 8.394], [1.54, 5.553, 8.552], [4.619, 5.553, 8.552], [0.0, 8.476, 8.587], [3.079, 8.476, 8.587], [3.081, 2.27, 9.13], [0.003, 2.27, 9.13], [1.547, 6.871, 10.257], [4.626, 6.871, 10.257], [1.537, 4.036, 10.303], [4.615, 4.036, 10.303], [1.539, 0.878, 10.441], [4.617, 0.878, 10.441], [3.084, 6.836, 11.278], [0.006, 6.836, 11.279], [3.077, 4.008, 11.311], [6.156, 4.008, 11.311], [1.54, 2.493, 11.368], [4.618, 2.493, 11.368], [4.621, 5.472, 11.388], [1.542, 5.472, 11.388], [0.0, 0.957, 11.422], [3.079, 0.957, 11.422], [1.543, 8.165, 11.529], [4.621, 8.165, 11.529], [0.002, 2.499, 12.317], [3.08, 2.499, 12.317], [3.081, 5.417, 12.393], [0.003, 5.417, 12.393], [0.004, 8.237, 12.483], [3.082, 8.237, 12.483], [4.621, 2.489, 13.381], [1.542, 2.489, 13.381], [4.621, 5.393, 13.404], [1.542, 5.393, 13.404], [4.622, 8.282, 13.467], [1.543, 8.282, 13.467], [3.083, 3.939, 13.441], [0.004, 3.939, 13.442], [0.005, 1.05, 13.472], [3.083, 1.05, 13.472], [0.004, 6.8, 13.525], [3.083, 6.8, 13.525], [1.542, 3.936, 14.455], [1.542, 1.053, 14.478], [1.542, 6.829, 14.505], [4.621, 3.936, 14.455], [4.621, 1.053, 14.478], [4.621, 6.829, 14.505], [3.083, 3.935, 15.477], [3.083, 1.047, 15.492], [3.082, 6.839, 15.51], [0.004, 3.935, 15.477], [0.004, 1.047, 15.492], [0.004, 6.839, 15.51], [1.545, 5.368, 15.555], [1.545, 2.498, 15.548], [1.545, 8.301, 15.559], [4.624, 5.368, 15.555], [4.623, 2.498, 15.548], [4.624, 8.301, 15.559], [0.004, 2.498, 16.564], [0.005, 8.305, 16.564], [0.004, 5.377, 16.564], [3.082, 2.498, 16.564], [3.083, 8.305, 16.564], [3.083, 5.377, 16.564], [1.544, 2.503, 17.581], [1.545, 8.305, 17.57], [1.545, 5.373, 17.574], [4.623, 2.503, 17.581], [4.623, 8.305, 17.57], [4.623, 5.373, 17.574], [0.006, 3.936, 17.651], [0.007, 1.048, 17.637], [0.007, 6.84, 17.619], [3.085, 3.936, 17.651], [3.085, 1.048, 17.637], [3.086, 6.84, 17.619], [4.623, 1.057, 18.651], [4.624, 6.834, 18.624], [4.623, 3.941, 18.672], [1.544, 1.057, 18.651], [1.545, 6.834, 18.624], [1.544, 3.941, 18.672]]}, "structure_relaxed_in_r2scan": {"lattice_angstrom": [[6.157, 0.0, 0.0], [0.0, 8.707, 0.0], [0.002, 4.356, 34.647]], "species": ["H", "H", "H", "H", "H", "H", "H", "H", "H", "H", "H", "H", "V", "V", "V", "V", "V", "V", "H", "H", "H", "H", "H", "H", "H", "H", "H", "H", "H", "H", "V", "V", "V", "V", "V", "V", "V", "V", "Si", "Si", "C", "C", "Si", "Si", "C", "C", "Si", "C", "C", "Si", "C", "C", "Si", "Si", "C", "C", "C", "C", "Si", "Si", "Si", "Si", "Si", "C", "Si", "C", "Si", "C", "Si", "C", "Si", "C", "Si", "C", "Si", "C", "Si", "C", "Si", "C", "Si", "C", "Si", "C", "Si", "C", "Si", "C", "Si", "C", "Si", "C", "Si", "C", "Si", "C", "Si", "C", "Si", "C", "Si", "C", "Si", "C", "Si", "C", "Si", "C", "Si", "C", "Si", "C", "Si", "C", "Si", "C", "Si", "C", "Si", "C", "Si", "C", "Si", "C", "Si", "C", "Si", "Si", "C", "C", "Si", "Si", "C", "C", "C", "C", "Si", "Si", "C", "C", "Si", "Si", "V", "V", "V", "V", "V", "V", "V", "V", "H", "H", "H", "H", "H", "H", "H", "H", "H", "H", "H", "H", "V", "V", "V", "V", "V", "V", "H", "H", "H", "H", "H", "H", "H", "H", "H", "H", "H", "H", "V", "V", "V", "V", "V", "V", "H", "H", "H", "H", "H", "H", "H", "H", "H", "H", "H", "H", "V", "V", "V", "V", "V", "V", "H", "H", "H", "H", "H", "H", "H", "H", "H", "H", "H", "H", "V", "V", "V", "V", "V", "V"], "cartesian_positions_angstrom": [[3.081, 2.447, -15.055], [0.002, 2.447, -15.055], [3.081, 5.423, -14.99], [0.002, 5.423, -14.99], [0.002, 8.289, -14.954], [3.081, 8.289, -14.954], [1.542, 3.922, -14.996], [4.62, 3.922, -14.996], [1.542, 1.036, -14.923], [4.62, 1.036, -14.923], [4.62, 6.848, -14.886], [1.542, 6.848, -14.886], [0.002, 3.899, -14.041], [3.081, 3.899, -14.041], [0.002, 1.065, -13.917], [3.081, 1.065, -13.917], [3.081, 6.848, -13.806], [0.002, 6.848, -13.806], [1.542, 3.836, -13.054], [4.62, 3.836, -13.054], [3.08, 5.308, -12.939], [0.001, 5.308, -12.939], [1.542, 1.102, -12.922], [4.62, 1.102, -12.922], [4.62, 6.822, -12.889], [1.541, 6.822, -12.889], [0.001, 8.349, -12.838], [3.08, 8.349, -12.838], [0.003, 2.492, -12.814], [3.082, 2.492, -12.814], [4.619, 5.249, -11.973], [1.54, 5.249, -11.973], [4.619, 8.344, -11.876], [1.541, 8.344, -11.876], [4.621, 2.521, -11.815], [1.542, 2.521, -11.815], [0.001, 6.622, -10.629], [3.079, 6.622, -10.629], [3.079, 4.082, -10.162], [0.0, 4.082, -10.162], [4.619, 1.215, -10.113], [1.541, 1.215, -10.113], [3.08, 0.2, -9.955], [0.001, 0.2, -9.955], [1.54, 5.397, -9.9], [4.618, 5.397, -9.9], [4.618, 2.185, -8.501], [3.079, 7.629, -8.486], [0.001, 7.629, -8.486], [1.54, 2.186, -8.501], [3.08, 3.248, -8.457], [0.001, 3.247, -8.457], [4.618, 6.528, -8.419], [1.54, 6.528, -8.419], [4.619, 1.081, -6.95], [1.539, 1.082, -6.95], [4.618, 5.442, -6.908], [1.54, 5.442, -6.908], [3.079, 4.348, -6.94], [0.001, 4.348, -6.94], [3.079, 0.003, -6.931], [0.001, 0.002, -6.93], [4.618, 6.533, -5.378], [3.079, 3.264, -5.394], [4.618, 2.174, -5.398], [3.079, 7.622, -5.392], [1.54, 6.533, -5.378], [6.157, 3.265, -5.394], [1.54, 2.174, -5.398], [6.157, 7.621, -5.391], [0.0, 0.0, -3.848], [4.618, 5.442, -3.848], [0.0, 4.354, -3.848], [4.618, 1.088, -3.848], [3.079, 0.0, -3.848], [1.539, 5.442, -3.848], [3.079, 4.354, -3.848], [1.539, 1.088, -3.848], [1.539, 2.177, -2.309], [0.0, 7.619, -2.309], [1.539, 6.531, -2.309], [0.0, 3.265, -2.309], [4.618, 2.177, -2.309], [3.079, 7.619, -2.309], [4.618, 6.531, -2.309], [3.079, 3.265, -2.309], [3.079, 4.354, -0.77], [1.539, 1.088, -0.77], [3.079, 0.0, -0.77], [1.539, 5.442, -0.77], [6.157, 4.354, -0.77], [4.618, 1.088, -0.77], [6.157, 0.0, -0.77], [4.618, 5.442, -0.77], [4.618, 6.531, 0.77], [3.079, 3.265, 0.77], [4.618, 2.177, 0.77], [3.079, 7.619, 0.77], [1.539, 6.531, 0.77], [0.0, 3.265, 0.77], [1.539, 2.177, 0.77], [0.0, 7.619, 0.77], [0.0, 0.0, 2.309], [4.618, 5.442, 2.309], [0.0, 4.354, 2.309], [4.618, 1.088, 2.309], [3.079, 0.0, 2.309], [1.539, 5.442, 2.309], [3.079, 4.354, 2.309], [1.539, 1.088, 2.309], [1.539, 2.177, 3.848], [0.0, 7.619, 3.848], [1.539, 6.531, 3.848], [0.0, 3.265, 3.848], [4.618, 2.177, 3.848], [3.079, 7.619, 3.848], [4.618, 6.531, 3.848], [3.079, 3.265, 3.848], [3.079, 4.358, 5.388], [1.54, 1.085, 5.373], [3.079, -0.009, 5.399], [1.54, 5.438, 5.405], [0.0, 4.358, 5.388], [4.618, 1.085, 5.373], [0.0, -0.009, 5.399], [4.618, 5.438, 5.405], [4.618, 2.174, 6.882], [1.54, 2.174, 6.882], [6.158, 7.601, 6.916], [3.079, 7.6, 6.916], [4.618, 6.538, 6.959], [1.54, 6.538, 6.959], [3.079, 3.276, 6.945], [0.0, 3.276, 6.945], [4.618, 1.041, 8.363], [1.54, 1.041, 8.363], [3.079, 4.553, 8.415], [0.001, 4.553, 8.415], [1.54, 5.569, 8.573], [4.619, 5.569, 8.573], [0.0, 8.435, 8.622], [3.079, 8.434, 8.622], [3.079, 2.268, 9.091], [0.001, 2.268, 9.091], [1.542, 6.875, 10.276], [4.621, 6.875, 10.276], [1.54, 3.992, 10.337], [4.619, 3.992, 10.337], [1.54, 0.896, 10.436], [4.619, 0.896, 10.436], [3.082, 6.846, 11.276], [0.003, 6.846, 11.276], [3.08, 3.996, 11.3], [6.158, 3.996, 11.3], [1.541, 2.469, 11.352], [4.62, 2.469, 11.352], [4.62, 5.456, 11.384], [1.542, 5.456, 11.384], [0.001, 0.956, 11.403], [3.08, 0.956, 11.403], [1.542, 8.19, 11.516], [4.62, 8.19, 11.516], [0.002, 2.496, 12.269], [3.081, 2.496, 12.269], [3.081, 5.42, 12.38], [0.002, 5.42, 12.38], [0.003, 8.254, 12.504], [3.082, 8.254, 12.504], [4.62, 2.496, 13.35], [1.542, 2.496, 13.35], [4.621, 5.392, 13.386], [1.542, 5.392, 13.386], [4.621, 8.278, 13.46], [1.542, 8.278, 13.46], [3.082, 3.937, 13.418], [0.003, 3.937, 13.418], [0.003, 1.071, 13.454], [3.082, 1.071, 13.454], [0.003, 6.803, 13.518], [3.082, 6.803, 13.518], [1.543, 3.935, 14.443], [1.543, 1.048, 14.455], [1.543, 6.825, 14.501], [4.621, 3.935, 14.443], [4.621, 1.048, 14.455], [4.621, 6.825, 14.501], [3.082, 3.928, 15.457], [3.082, 1.043, 15.47], [3.082, 6.835, 15.498], [0.004, 3.928, 15.457], [0.004, 1.043, 15.47], [0.004, 6.835, 15.498], [1.543, 5.362, 15.554], [1.543, 2.496, 15.541], [1.543, 8.303, 15.554], [4.622, 5.362, 15.554], [4.622, 2.496, 15.541], [4.622, 8.303, 15.554], [0.004, 2.49, 16.556], [0.004, 8.302, 16.556], [0.004, 5.365, 16.556], [3.083, 2.49, 16.556], [3.083, 8.302, 16.556], [3.082, 5.365, 16.556], [1.544, 2.496, 17.571], [1.544, 8.303, 17.557], [1.543, 5.363, 17.558], [4.622, 2.496, 17.571], [4.622, 8.303, 17.557], [4.622, 5.363, 17.558], [0.004, 3.928, 17.654], [0.005, 1.043, 17.642], [0.005, 6.835, 17.613], [3.083, 3.928, 17.654], [3.083, 1.043, 17.642], [3.083, 6.835, 17.613], [4.622, 1.048, 18.656], [4.622, 6.825, 18.61], [4.622, 3.935, 18.668], [1.544, 1.048, 18.656], [1.544, 6.825, 18.61], [1.544, 3.935, 18.668]]}}, {"contact_face": "(110)", "contact_strains_percent": [4.0, 4.0], "area_angstrom2": 26.8, "formula": "C28H32Si28V16", "electron_barrier_eV": -0.16, "hole_barrier_eV": 2.38, "interface_energy_J_per_m2": 1.94, "rough_electron_barriers_at_the_semiconductors_upper_and_lower_faces_from_the_field_in_its_middle_eV": [0.12, -0.43], "k_mesh": [6, 6, 1], "largest_force_eV_per_angstrom": 0.067, "relaxation_settled": true, "thickest_mixed_layer_angstrom": 0.0, "contact_atoms": 48, "contact_atoms_over_3.6_angstrom_from_the_semiconductors": 30, "structure_from_the_learned_potential": {"lattice_angstrom": [[3.079, 4.354, 0.0], [-3.079, 4.354, 0.0], [0.162, -1.534, 33.744]], "species": ["H", "H", "H", "H", "V", "V", "V", "V", "H", "H", "H", "H", "H", "H", "H", "H", "C", "C", "Si", "Si", "C", "C", "Si", "Si", "C", "C", "Si", "Si", "Si", "C", "Si", "C", "Si", "C", "Si", "C", "Si", "C", "Si", "C", "Si", "C", "Si", "C", "Si", "C", "Si", "C", "Si", "C", "Si", "C", "Si", "C", "Si", "C", "Si", "C", "Si", "C", "Si", "Si", "C", "C", "C", "C", "Si", "Si", "Si", "Si", "C", "C", "V", "V", "V", "V", "H", "H", "H", "H", "H", "H", "H", "H", "V", "V", "V", "V", "H", "H", "H", "H", "V", "V", "H", "H", "H", "H", "V", "V", "H", "H", "H", "H"], "cartesian_positions_angstrom": [[0.014, 5.065, -14.35], [0.014, 0.712, -14.35], [0.013, 7.011, -14.24], [0.013, 2.657, -14.24], [1.552, 6.02, -14.175], [-1.527, 6.019, -14.174], [0.009, 8.28, -13.07], [0.009, 3.926, -13.07], [1.551, 2.868, -12.82], [-1.527, 2.868, -12.82], [1.549, 4.939, -12.726], [-1.529, 4.939, -12.726], [0.005, 7.788, -11.208], [0.005, 3.434, -11.208], [-1.539, 6.054, -10.862], [1.54, 6.055, -10.861], [-1.54, 5.416, -9.974], [1.539, 5.416, -9.974], [-0.001, 0.026, -9.977], [-0.001, 4.379, -9.977], [-0.0, 7.611, -8.488], [0.0, 3.257, -8.488], [1.539, 2.177, -8.45], [-1.539, 2.177, -8.45], [-1.538, 5.442, -6.93], [1.54, 5.442, -6.93], [0.001, 4.356, -6.925], [0.0, 0.002, -6.925], [-1.539, 6.53, -5.381], [0.001, 7.618, -5.397], [-1.538, 2.177, -5.381], [0.001, 3.264, -5.396], [-3.079, 4.354, -3.848], [-1.539, 5.442, -3.848], [0.0, 4.354, -3.848], [1.539, 5.442, -3.848], [-1.539, 6.531, -2.309], [0.0, 7.619, -2.309], [-1.539, 2.177, -2.309], [0.0, 3.265, -2.309], [-3.079, 4.354, -0.77], [-1.539, 5.442, -0.77], [0.0, 4.354, -0.77], [1.539, 5.442, -0.77], [-1.539, 6.531, 0.77], [0.0, 7.619, 0.77], [-1.539, 2.177, 0.77], [0.0, 3.265, 0.77], [-3.079, 4.354, 2.309], [-1.539, 5.442, 2.309], [0.0, 4.354, 2.309], [1.539, 5.442, 2.309], [-1.539, 6.531, 3.848], [0.0, 7.619, 3.848], [-1.539, 2.177, 3.848], [0.0, 3.265, 3.848], [-3.078, 4.351, 5.383], [-1.539, 5.438, 5.395], [0.0, 4.35, 5.383], [1.54, 5.437, 5.395], [1.54, 2.174, 6.915], [-1.538, 2.175, 6.914], [0.0, 7.612, 6.941], [0.001, 3.258, 6.941], [-1.539, 5.419, 8.463], [1.54, 5.419, 8.462], [0.001, 4.341, 8.473], [-3.077, 4.341, 8.473], [-1.539, 6.507, 9.996], [-1.539, 2.154, 9.996], [-0.02, 3.286, 10.044], [-0.02, 7.639, 10.044], [1.479, 4.369, 11.24], [-1.6, 4.369, 11.241], [0.212, 2.266, 12.116], [0.212, 6.62, 12.116], [1.725, 5.594, 12.45], [-1.353, 5.595, 12.451], [1.734, 3.197, 12.491], [-1.344, 3.197, 12.492], [0.181, 3.344, 13.758], [0.181, 7.697, 13.758], [0.178, 1.169, 13.763], [0.178, 5.523, 13.763], [-1.379, 4.434, 13.791], [1.7, 4.434, 13.791], [0.178, 2.264, 15.189], [0.178, 6.618, 15.189], [1.717, 5.578, 15.228], [-1.361, 5.578, 15.228], [-1.362, 3.301, 15.236], [1.717, 3.301, 15.235], [1.714, 4.444, 16.681], [-1.365, 4.443, 16.681], [0.176, 3.395, 16.651], [0.176, 7.749, 16.651], [0.175, 5.49, 16.654], [0.175, 1.136, 16.654], [0.175, 2.278, 18.082], [0.175, 6.632, 18.082], [1.715, 5.562, 18.089], [-1.364, 5.562, 18.089], [-1.364, 3.346, 18.096], [1.715, 3.346, 18.096]]}, "structure_relaxed_in_r2scan": {"lattice_angstrom": [[3.079, 4.354, 0.0], [-3.079, 4.354, 0.0], [0.165, -1.56, 33.852]], "species": ["H", "H", "H", "H", "V", "V", "V", "V", "H", "H", "H", "H", "H", "H", "H", "H", "C", "C", "Si", "Si", "C", "C", "Si", "Si", "C", "C", "Si", "Si", "Si", "C", "Si", "C", "Si", "C", "Si", "C", "Si", "C", "Si", "C", "Si", "C", "Si", "C", "Si", "C", "Si", "C", "Si", "C", "Si", "C", "Si", "C", "Si", "C", "Si", "C", "Si", "C", "Si", "Si", "C", "C", "C", "C", "Si", "Si", "Si", "Si", "C", "C", "V", "V", "V", "V", "H", "H", "H", "H", "H", "H", "H", "H", "V", "V", "V", "V", "H", "H", "H", "H", "V", "V", "H", "H", "H", "H", "V", "V", "H", "H", "H", "H"], "cartesian_positions_angstrom": [[0.016, 5.045, -14.485], [0.016, 0.691, -14.485], [0.016, 6.96, -14.388], [0.016, 2.606, -14.388], [1.556, 5.98, -14.331], [-1.523, 5.98, -14.331], [0.007, 8.25, -13.23], [0.007, 3.897, -13.23], [1.549, 2.867, -12.942], [-1.529, 2.867, -12.942], [1.55, 4.89, -12.848], [-1.529, 4.89, -12.847], [0.004, 7.872, -11.222], [0.004, 3.518, -11.222], [-1.537, 6.026, -10.876], [1.541, 6.025, -10.877], [-1.537, 5.418, -9.963], [1.541, 5.418, -9.963], [0.002, 0.029, -9.969], [0.002, 4.382, -9.969], [0.003, 7.617, -8.469], [0.003, 3.264, -8.469], [1.542, 2.183, -8.452], [-1.536, 2.183, -8.452], [-1.538, 5.444, -6.923], [1.541, 5.444, -6.924], [0.002, 4.358, -6.919], [0.002, 0.004, -6.92], [-1.538, 6.53, -5.381], [0.001, 7.618, -5.39], [-1.539, 2.176, -5.381], [0.001, 3.264, -5.39], [-3.079, 4.354, -3.848], [-1.539, 5.442, -3.848], [0.0, 4.354, -3.848], [1.539, 5.442, -3.848], [-1.539, 6.531, -2.309], [0.0, 7.619, -2.309], [-1.539, 2.177, -2.309], [0.0, 3.265, -2.309], [-3.079, 4.354, -0.77], [-1.539, 5.442, -0.77], [0.0, 4.354, -0.77], [1.539, 5.442, -0.77], [-1.539, 6.531, 0.77], [0.0, 7.619, 0.77], [-1.539, 2.177, 0.77], [0.0, 3.265, 0.77], [-3.079, 4.354, 2.309], [-1.539, 5.442, 2.309], [0.0, 4.354, 2.309], [1.539, 5.442, 2.309], [-1.539, 6.531, 3.848], [0.0, 7.619, 3.848], [-1.539, 2.177, 3.848], [0.0, 3.265, 3.848], [-3.081, 4.359, 5.393], [-1.542, 5.448, 5.387], [-0.002, 4.359, 5.393], [1.537, 5.449, 5.387], [1.533, 2.192, 6.922], [-1.545, 2.191, 6.922], [-0.005, 7.63, 6.941], [-0.007, 3.277, 6.941], [-1.549, 5.446, 8.456], [1.529, 5.445, 8.456], [-0.011, 4.362, 8.497], [-3.089, 4.362, 8.497], [-1.542, 6.518, 10.016], [-1.542, 2.164, 10.016], [-0.045, 3.329, 10.067], [-0.045, 7.683, 10.067], [1.415, 4.362, 11.33], [-1.664, 4.362, 11.33], [0.212, 2.23, 12.099], [0.212, 6.583, 12.099], [1.721, 5.611, 12.506], [-1.357, 5.611, 12.506], [1.747, 3.134, 12.509], [-1.331, 3.134, 12.509], [0.217, 3.31, 13.782], [0.217, 7.663, 13.782], [0.208, 1.126, 13.771], [0.208, 5.48, 13.771], [-1.318, 4.39, 13.788], [1.761, 4.39, 13.788], [0.197, 2.211, 15.206], [0.197, 6.564, 15.206], [1.736, 5.547, 15.216], [-1.342, 5.547, 15.216], [-1.338, 3.224, 15.203], [1.74, 3.224, 15.203], [1.717, 4.38, 16.618], [-1.362, 4.38, 16.618], [0.181, 3.352, 16.64], [0.181, 7.706, 16.64], [0.18, 5.409, 16.634], [0.18, 1.055, 16.634], [0.184, 2.215, 18.067], [0.184, 6.568, 18.067], [1.721, 5.507, 18.044], [-1.358, 5.507, 18.044], [-1.358, 3.278, 18.055], [1.72, 3.278, 18.055]]}}, {"contact_face": "(111)", "contact_strains_percent": [5.1, -6.7], "area_angstrom2": 67.0, "formula": "C70H108Si70V45", "electron_barrier_eV": 0.84, "hole_barrier_eV": 1.38, "interface_energy_J_per_m2": 1.64, "k_mesh": [4, 4, 1], "largest_force_eV_per_angstrom": 0.2, "relaxation_settled": true, "thickest_mixed_layer_angstrom": 0.0, "contact_atoms": 153, "contact_atoms_over_3.6_angstrom_from_the_semiconductors": 128, "structure_from_the_learned_potential": {"lattice_angstrom": [[-6.157, 4.354, 0.0], [-3.079, -8.707, 0.0], [-0.075, 0.548, 38.113]], "species": ["H", "H", "V", "V", "V", "V", "V", "V", "V", "V", "V", "H", "H", "H", "H", "H", "H", "H", "H", "H", "H", "H", "H", "H", "H", "H", "H", "H", "H", "H", "H", "H", "H", "H", "H", "Si", "Si", "Si", "C", "Si", "C", "C", "Si", "C", "C", "C", "C", "C", "Si", "Si", "Si", "Si", "C", "Si", "C", "Si", "C", "Si", "C", "Si", "C", "Si", "C", "Si", "C", "Si", "C", "Si", "C", "Si", "C", "Si", "C", "Si", "C", "Si", "C", "Si", "C", "Si", "C", "Si", "C", "Si", "C", "Si", "C", "Si", "C", "Si", "C", "Si", "C", "Si", "C", "Si", "C", "Si", "C", "Si", "C", "Si", "C", "Si", "C", "Si", "C", "Si", "C", "Si", "C", "Si", "C", "Si", "C", "Si", "C", "Si", "C", "Si", "C", "Si", "C", "Si", "C", "Si", "C", "Si", "C", "Si", "C", "Si", "C", "Si", "C", "Si", "Si", "Si", "Si", "Si", "C", "C", "C", "C", "C", "C", "C", "C", "C", "C", "Si", "Si", "Si", "Si", "Si", "Si", "Si", "Si", "Si", "Si", "C", "C", "C", "C", "C", "C", "C", "C", "C", "C", "Si", "Si", "Si", "Si", "Si", "H", "H", "H", "H", "H", "H", "H", "H", "H", "H", "H", "H", "H", "H", "H", "H", "H", "H", "H", "H", "H", "H", "V", "V", "V", "V", "V", "V", "V", "V", "V", "H", "H", "H", "H", "H", "H", "H", "H", "H", "H", "H", "H", "H", "H", "H", "V", "V", "V", "V", "V", "V", "V", "V", "V", "H", "H", "H", "H", "H", "H", "H", "H", "H", "H", "H", "H", "H", "H", "H", "H", "H", "H", "V", "V", "V", "V", "V", "V", "V", "V", "V", "H", "H", "H", "H", "H", "H", "H", "H", "H", "H", "H", "H", "H", "H", "H", "H", "H", "H", "V", "V", "V", "V", "V", "V", "V", "V", "V", "H", "H", "H", "H", "H", "H", "H", "H", "H"], "cartesian_positions_angstrom": [[-8.251, -3.652, -13.098], [-5.479, -3.136, -13.115], [-2.964, -1.145, -12.536], [-4.02, -3.976, -12.536], [-5.676, -1.425, -12.522], [-5.06, -6.864, -12.526], [-4.628, 1.469, -12.488], [-6.367, 3.781, -12.503], [-6.695, -4.411, -12.518], [-7.344, 0.915, -12.427], [-8.536, -1.909, -12.482], [-5.743, 0.245, -11.88], [-2.505, -4.569, -11.902], [-3.165, 0.582, -12.048], [-6.968, -2.681, -11.953], [-2.766, -2.752, -11.812], [-3.543, -7.585, -11.879], [-6.156, 2.162, -11.772], [-3.96, -5.65, -11.798], [-6.486, -6.06, -11.771], [-7.179, -0.854, -11.75], [-1.594, -0.793, -11.457], [-4.325, -1.342, -11.441], [-8.042, -4.723, -11.411], [-5.373, -4.046, -11.388], [-4.652, -7.317, -9.712], [-4.604, 1.391, -9.738], [-7.72, -2.99, -9.668], [-1.494, -3.032, -9.684], [-4.604, -3.056, -9.626], [-3.082, -4.847, -9.343], [-6.16, 3.852, -9.357], [-3.083, -0.517, -9.361], [-6.151, -0.51, -9.354], [-6.154, -4.85, -9.355], [-4.625, -6.508, -8.449], [-4.615, 2.199, -8.46], [-7.7, -2.159, -8.438], [-3.084, -5.46, -8.433], [-1.533, -2.17, -8.45], [-6.157, 3.242, -8.444], [-6.154, -1.116, -8.44], [-4.614, -2.175, -8.435], [-6.159, -5.454, -8.438], [-3.073, -1.122, -8.445], [-4.615, 1.087, -6.946], [-4.618, -7.622, -6.939], [-7.698, -3.265, -6.926], [-3.078, -8.703, -6.929], [-6.159, -4.345, -6.922], [-6.155, 0.003, -6.929], [-3.081, -4.346, -6.92], [-1.537, -3.269, -6.932], [-3.077, 0.001, -6.933], [-4.62, -3.266, -6.915], [-4.619, -2.174, -5.383], [-6.157, -5.441, -5.39], [-4.617, 2.177, -5.392], [-6.157, -1.084, -5.389], [-1.538, -2.176, -5.389], [-3.08, -5.441, -5.388], [-4.618, -6.531, -5.39], [-3.079, -1.086, -5.391], [-7.697, -2.174, -5.385], [-6.157, 3.267, -5.392], [-3.079, 0.0, -3.848], [-4.618, -3.265, -3.848], [-6.157, -4.354, -3.848], [-4.618, 1.088, -3.848], [0.0, 0.0, -3.848], [-1.539, -3.265, -3.848], [-3.079, -4.354, -3.848], [-1.539, 1.088, -3.848], [-6.157, 0.0, -3.848], [-7.696, -3.265, -3.848], [-4.618, -6.531, -2.309], [-3.079, -1.088, -2.309], [-4.618, -2.177, -2.309], [-6.157, -5.442, -2.309], [-7.696, -2.177, -2.309], [-6.157, 3.265, -2.309], [-1.539, -2.177, -2.309], [-3.079, -5.442, -2.309], [-4.618, 2.177, -2.309], [-6.157, -1.088, -2.309], [-3.079, -4.354, -0.77], [-1.539, 1.088, -0.77], [-3.079, 0.0, -0.77], [-4.618, -3.265, -0.77], [-6.157, 0.0, -0.77], [-7.696, -3.265, -0.77], [0.0, 0.0, -0.77], [-1.539, -3.265, -0.77], [-6.157, -4.354, -0.77], [-4.618, 1.088, -0.77], [-1.539, -2.177, 0.77], [-3.079, -5.442, 0.77], [-4.618, -6.531, 0.77], [-3.079, -1.088, 0.77], [-4.618, 2.177, 0.77], [-6.157, -1.088, 0.77], [-7.696, -2.177, 0.77], [-6.157, 3.265, 0.77], [-4.618, -2.177, 0.77], [-6.157, -5.442, 0.77], [0.0, 0.0, 2.309], [-1.539, -3.265, 2.309], [-3.079, -4.354, 2.309], [-1.539, 1.088, 2.309], [-6.157, -4.354, 2.309], [-4.618, 1.088, 2.309], [-6.157, 0.0, 2.309], [-7.696, -3.265, 2.309], [-3.079, 0.0, 2.309], [-4.618, -3.265, 2.309], [-7.696, -2.177, 3.848], [-6.157, 3.265, 3.848], [-1.539, -2.177, 3.848], [-3.079, -5.442, 3.848], [-4.618, -2.177, 3.848], [-6.157, -5.442, 3.848], [-4.618, 2.177, 3.848], [-6.157, -1.088, 3.848], [-4.618, -6.531, 3.848], [-3.079, -1.088, 3.848], [-6.158, -0.001, 5.39], [-7.697, -3.265, 5.389], [-0.0, -0.0, 5.39], [-1.54, -3.265, 5.389], [-3.079, -0.0, 5.39], [-4.618, -3.266, 5.389], [-6.158, -4.355, 5.391], [-4.618, 1.089, 5.389], [-3.079, -4.354, 5.39], [-1.54, 1.088, 5.389], [-4.62, 2.176, 6.931], [-4.62, -2.179, 6.931], [-4.619, -6.532, 6.931], [-1.542, -2.178, 6.93], [-7.698, -2.18, 6.931], [-6.16, 3.265, 6.932], [-3.081, -1.089, 6.93], [-6.158, -5.443, 6.932], [-6.159, -1.091, 6.93], [-3.08, -5.444, 6.931], [-4.619, -3.267, 8.471], [-4.619, -7.619, 8.471], [-4.62, 1.089, 8.47], [-7.698, -3.266, 8.473], [-1.54, -3.265, 8.47], [-3.08, -0.0, 8.471], [-6.159, -0.001, 8.469], [-6.159, -4.355, 8.475], [-3.08, -8.709, 8.474], [-3.079, -4.355, 8.472], [-4.62, -2.174, 10.008], [-1.542, -2.175, 10.008], [-4.62, -6.529, 10.01], [-4.62, 2.18, 10.01], [-7.7, -2.174, 10.011], [-3.081, -1.093, 10.01], [-6.16, -5.446, 10.02], [-6.16, -1.094, 10.008], [-3.082, -5.446, 10.014], [-6.16, 3.26, 10.016], [-1.542, 1.06, 11.52], [-7.701, -3.289, 11.524], [-4.622, 1.058, 11.517], [-4.622, -3.29, 11.52], [-1.542, -3.291, 11.52], [-3.081, 0.005, 11.528], [-6.161, 0.004, 11.527], [-3.082, -4.344, 11.531], [-3.081, -8.7, 11.536], [-6.162, -4.342, 11.537], [-4.619, -7.043, 12.437], [-4.62, 1.665, 12.432], [-7.698, -2.686, 12.442], [-4.62, -2.68, 12.434], [-1.537, -2.682, 12.435], [-3.076, -0.834, 12.755], [-6.167, -0.839, 12.75], [-6.162, 3.532, 12.775], [-3.09, -5.176, 12.767], [-6.158, -5.161, 12.788], [-7.064, -2.596, 14.785], [-3.516, -7.478, 14.769], [-6.054, -0.677, 15.218], [-6.161, 1.319, 15.199], [-2.7, -3.419, 15.192], [-2.398, -5.461, 15.192], [-3.427, 1.551, 15.187], [-4.368, -1.226, 15.243], [-1.65, -0.737, 15.233], [-4.848, -5.948, 15.176], [-8.018, -4.796, 15.302], [-5.362, -4.0, 15.283], [-8.385, -2.737, 15.961], [-5.788, -2.3, 15.973], [-4.873, -7.58, 15.917], [-4.77, 0.467, 15.997], [-7.413, 0.121, 15.996], [-2.889, -1.794, 16.042], [-6.296, 2.949, 16.029], [-6.389, -5.443, 15.964], [-3.826, -4.691, 15.992], [-3.12, -0.077, 16.55], [-4.17, -2.976, 16.564], [-1.392, -2.552, 16.6], [-4.746, 2.216, 16.562], [-3.384, -8.362, 16.587], [-6.879, -3.582, 16.579], [-5.674, -2.33, 17.739], [-2.242, -7.174, 17.75], [-4.665, 0.529, 17.74], [-1.231, -4.294, 17.73], [-3.95, -4.759, 17.718], [-6.672, -5.252, 17.711], [-0.175, -1.387, 17.778], [-2.926, -1.853, 17.785], [-1.895, 1.032, 17.709], [-5.875, -0.645, 18.352], [-2.445, -5.481, 18.335], [-4.805, 2.264, 18.379], [-1.399, -2.562, 18.41], [-4.152, -3.035, 18.378], [-6.881, -3.535, 18.372], [-3.462, -8.371, 18.377], [-3.128, -0.138, 18.38], [-5.165, -5.965, 18.299], [-5.357, -4.241, 18.987], [-8.092, -4.718, 19.001], [-4.354, -1.323, 19.006], [-7.091, -1.819, 18.999], [-3.663, -6.655, 18.99], [-3.294, 1.569, 18.999], [-6.039, 1.079, 19.011], [-2.632, -3.756, 18.997], [-1.608, -0.841, 19.012], [-5.882, -0.617, 20.188], [-2.474, -5.46, 20.174], [-4.857, 2.291, 20.197], [-1.43, -2.55, 20.212], [-4.166, -3.029, 20.191], [-6.913, -3.516, 20.186], [-3.498, -8.351, 20.195], [-3.146, -0.121, 20.2], [-5.208, -5.93, 20.163], [-6.068, 1.104, 20.825], [-2.654, -3.736, 20.81], [-8.138, -4.698, 20.81], [-1.631, -0.827, 20.816], [-4.356, -1.304, 20.817], [-7.112, -1.799, 20.811], [-3.701, -6.635, 20.816], [-3.338, 1.598, 20.819], [-5.392, -4.21, 20.8], [-5.584, -2.478, 21.419], [-8.339, -2.966, 21.433], [-4.556, 0.422, 21.474], [-7.296, -0.07, 21.453], [-3.879, -4.9, 21.443], [-6.617, -5.374, 21.449], [-6.276, 2.841, 21.473], [-2.846, -1.997, 21.467], [-1.836, 0.905, 21.476], [-6.114, 1.149, 22.654], [-2.67, -3.691, 22.637], [-8.182, -4.667, 22.629], [-1.663, -0.772, 22.65], [-4.359, -1.271, 22.639], [-7.129, -1.77, 22.626], [-3.734, -6.601, 22.636], [-3.394, 1.644, 22.648], [-5.404, -4.185, 22.616], [-0.167, -1.476, 23.33], [-2.844, -1.964, 23.329], [-2.212, -7.299, 23.243], [-1.889, 0.958, 23.336], [-4.602, 0.458, 23.325], [-1.171, -4.399, 23.294], [-3.89, -4.87, 23.296], [-6.652, -5.325, 23.295], [-5.587, -2.46, 23.226], [-5.812, -0.754, 23.868], [-2.378, -5.581, 23.908], [-4.791, 2.174, 23.912], [-1.349, -2.714, 23.966], [-4.057, -3.174, 23.856], [-6.829, -3.631, 23.83], [-3.45, -8.478, 23.88], [-3.08, -0.252, 23.889], [-5.135, -6.038, 23.889]]}, "structure_relaxed_in_r2scan": {"lattice_angstrom": [[-6.157, 4.354, 0.0], [-3.079, -8.707, 0.0], [0.011, 0.84, 38.36]], "species": ["H", "H", "V", "V", "V", "V", "V", "V", "V", "V", "V", "H", "H", "H", "H", "H", "H", "H", "H", "H", "H", "H", "H", "H", "H", "H", "H", "H", "H", "H", "H", "H", "H", "H", "H", "Si", "Si", "Si", "C", "Si", "C", "C", "Si", "C", "C", "C", "C", "C", "Si", "Si", "Si", "Si", "C", "Si", "C", "Si", "C", "Si", "C", "Si", "C", "Si", "C", "Si", "C", "Si", "C", "Si", "C", "Si", "C", "Si", "C", "Si", "C", "Si", "C", "Si", "C", "Si", "C", "Si", "C", "Si", "C", "Si", "C", "Si", "C", "Si", "C", "Si", "C", "Si", "C", "Si", "C", "Si", "C", "Si", "C", "Si", "C", "Si", "C", "Si", "C", "Si", "C", "Si", "C", "Si", "C", "Si", "C", "Si", "C", "Si", "C", "Si", "C", "Si", "C", "Si", "C", "Si", "C", "Si", "C", "Si", "C", "Si", "C", "Si", "C", "Si", "Si", "Si", "Si", "Si", "C", "C", "C", "C", "C", "C", "C", "C", "C", "C", "Si", "Si", "Si", "Si", "Si", "Si", "Si", "Si", "Si", "Si", "C", "C", "C", "C", "C", "C", "C", "C", "C", "C", "Si", "Si", "Si", "Si", "Si", "H", "H", "H", "H", "H", "H", "H", "H", "H", "H", "H", "H", "H", "H", "H", "H", "H", "H", "H", "H", "H", "H", "V", "V", "V", "V", "V", "V", "V", "V", "V", "H", "H", "H", "H", "H", "H", "H", "H", "H", "H", "H", "H", "H", "H", "H", "V", "V", "V", "V", "V", "V", "V", "V", "V", "H", "H", "H", "H", "H", "H", "H", "H", "H", "H", "H", "H", "H", "H", "H", "H", "H", "H", "V", "V", "V", "V", "V", "V", "V", "V", "V", "H", "H", "H", "H", "H", "H", "H", "H", "H", "H", "H", "H", "H", "H", "H", "H", "H", "H", "V", "V", "V", "V", "V", "V", "V", "V", "V", "H", "H", "H", "H", "H", "H", "H", "H", "H"], "cartesian_positions_angstrom": [[-8.334, -3.742, -13.371], [-5.667, -3.231, -13.374], [-2.9, -1.206, -12.767], [-4.136, -3.873, -12.727], [-6.031, -1.42, -12.857], [-5.07, -6.79, -12.789], [-4.607, 1.394, -12.855], [-6.424, 3.733, -12.747], [-6.828, -4.491, -12.734], [-7.344, 0.865, -12.787], [-8.624, -1.94, -12.808], [-5.708, 0.157, -12.128], [-2.586, -4.57, -13.238], [-3.18, 0.524, -12.185], [-7.112, -2.752, -12.117], [-2.702, -2.869, -11.951], [-3.6, -7.619, -12.094], [-6.15, 2.081, -12.112], [-3.884, -5.556, -11.95], [-6.56, -6.118, -12.025], [-7.429, -0.793, -11.873], [-1.608, -0.838, -11.632], [-4.441, -2.074, -12.179], [-8.143, -4.79, -11.565], [-5.487, -4.23, -11.605], [-4.63, -7.343, -9.704], [-4.621, 1.364, -9.71], [-7.704, -3.016, -9.682], [-1.531, -3.025, -9.684], [-4.616, -3.025, -9.678], [-3.077, -4.849, -9.342], [-6.158, 3.86, -9.35], [-3.075, -0.505, -9.349], [-6.155, -0.505, -9.346], [-6.163, -4.844, -9.341], [-4.622, -6.516, -8.456], [-4.62, 2.191, -8.46], [-7.699, -2.171, -8.454], [-3.08, -5.469, -8.436], [-1.534, -2.169, -8.454], [-6.158, 3.243, -8.442], [-6.156, -1.121, -8.438], [-4.617, -2.174, -8.451], [-6.161, -5.466, -8.436], [-3.077, -1.121, -8.44], [-4.618, 1.081, -6.941], [-4.618, -7.626, -6.938], [-7.698, -3.268, -6.927], [-3.078, -8.707, -6.929], [-6.159, -4.349, -6.928], [-6.159, -0.001, -6.928], [-3.083, -4.352, -6.926], [-1.542, -3.27, -6.93], [-3.078, -0.002, -6.929], [-4.619, -3.267, -6.924], [-4.622, -2.175, -5.386], [-6.158, -5.447, -5.39], [-4.622, 2.172, -5.394], [-6.157, -1.084, -5.386], [-1.546, -2.176, -5.389], [-3.075, -5.442, -5.386], [-4.613, -6.534, -5.394], [-3.084, -1.086, -5.386], [-7.692, -2.176, -5.388], [-6.161, 3.264, -5.388], [-3.079, 0.0, -3.848], [-4.618, -3.265, -3.848], [-6.157, -4.354, -3.848], [-4.618, 1.088, -3.848], [0.0, 0.0, -3.848], [-1.539, -3.265, -3.848], [-3.079, -4.354, -3.848], [-1.539, 1.088, -3.848], [-6.157, 0.0, -3.848], [-7.696, -3.265, -3.848], [-4.618, -6.531, -2.309], [-3.079, -1.088, -2.309], [-4.618, -2.177, -2.309], [-6.157, -5.442, -2.309], [-7.696, -2.177, -2.309], [-6.157, 3.265, -2.309], [-1.539, -2.177, -2.309], [-3.079, -5.442, -2.309], [-4.618, 2.177, -2.309], [-6.157, -1.088, -2.309], [-3.079, -4.354, -0.77], [-1.539, 1.088, -0.77], [-3.079, 0.0, -0.77], [-4.618, -3.265, -0.77], [-6.157, 0.0, -0.77], [-7.696, -3.265, -0.77], [0.0, 0.0, -0.77], [-1.539, -3.265, -0.77], [-6.157, -4.354, -0.77], [-4.618, 1.088, -0.77], [-1.539, -2.177, 0.77], [-3.079, -5.442, 0.77], [-4.618, -6.531, 0.77], [-3.079, -1.088, 0.77], [-4.618, 2.177, 0.77], [-6.157, -1.088, 0.77], [-7.696, -2.177, 0.77], [-6.157, 3.265, 0.77], [-4.618, -2.177, 0.77], [-6.157, -5.442, 0.77], [0.0, 0.0, 2.309], [-1.539, -3.265, 2.309], [-3.079, -4.354, 2.309], [-1.539, 1.088, 2.309], [-6.157, -4.354, 2.309], [-4.618, 1.088, 2.309], [-6.157, 0.0, 2.309], [-7.696, -3.265, 2.309], [-3.079, 0.0, 2.309], [-4.618, -3.265, 2.309], [-7.696, -2.177, 3.848], [-6.157, 3.265, 3.848], [-1.539, -2.177, 3.848], [-3.079, -5.442, 3.848], [-4.618, -2.177, 3.848], [-6.157, -5.442, 3.848], [-4.618, 2.177, 3.848], [-6.157, -1.088, 3.848], [-4.618, -6.531, 3.848], [-3.079, -1.088, 3.848], [-6.16, -0.001, 5.389], [-7.699, -3.266, 5.389], [-0.004, -0.001, 5.391], [-1.54, -3.265, 5.387], [-3.082, -0.001, 5.39], [-4.618, -3.267, 5.387], [-6.158, -4.355, 5.39], [-4.621, 1.09, 5.39], [-3.078, -4.355, 5.389], [-1.544, 1.09, 5.39], [-4.624, 2.178, 6.93], [-4.623, -2.182, 6.93], [-4.623, -6.53, 6.932], [-1.545, -2.179, 6.928], [-7.702, -2.18, 6.932], [-6.165, 3.266, 6.934], [-3.085, -1.09, 6.932], [-6.162, -5.44, 6.933], [-6.162, -1.09, 6.93], [-3.083, -5.442, 6.931], [-4.621, -3.268, 8.47], [-4.62, -7.617, 8.473], [-4.62, 1.09, 8.47], [-7.7, -3.268, 8.474], [-1.543, -3.267, 8.468], [-3.081, 0.001, 8.47], [-6.159, 0.001, 8.47], [-6.161, -4.356, 8.476], [-3.083, -8.709, 8.475], [-3.082, -4.355, 8.473], [-4.626, -2.178, 10.01], [-1.546, -2.178, 10.009], [-4.626, -6.53, 10.016], [-4.625, 2.176, 10.014], [-7.703, -2.177, 10.013], [-3.086, -1.094, 10.009], [-6.166, -5.446, 10.02], [-6.164, -1.093, 10.008], [-3.086, -5.446, 10.015], [-6.164, 3.261, 10.018], [-1.547, 1.054, 11.521], [-7.705, -3.294, 11.522], [-4.625, 1.052, 11.519], [-4.628, -3.29, 11.524], [-1.548, -3.296, 11.519], [-3.085, 0.001, 11.538], [-6.166, 0.004, 11.534], [-3.09, -4.343, 11.539], [-3.085, -8.701, 11.544], [-6.166, -4.342, 11.543], [-4.624, -7.036, 12.429], [-4.622, 1.67, 12.426], [-7.706, -2.679, 12.431], [-4.625, -2.673, 12.432], [-1.546, -2.68, 12.427], [-3.081, -0.846, 12.768], [-6.166, -0.835, 12.77], [-6.16, 3.512, 12.777], [-3.095, -5.176, 12.782], [-6.169, -5.178, 12.787], [-6.967, -2.56, 14.731], [-3.481, -7.386, 14.733], [-5.971, -0.663, 15.28], [-6.111, 1.304, 15.154], [-2.667, -3.455, 15.14], [-2.326, -5.501, 15.268], [-3.383, 1.561, 15.126], [-4.294, -1.243, 15.087], [-1.62, -0.709, 15.184], [-4.885, -5.958, 15.24], [-8.013, -4.68, 15.274], [-5.307, -4.02, 15.233], [-8.292, -2.832, 15.904], [-5.658, -2.294, 15.916], [-4.824, -7.618, 15.899], [-4.686, 0.437, 15.951], [-7.377, 0.106, 16.003], [-2.86, -1.818, 15.989], [-6.253, 2.942, 16.014], [-6.411, -5.412, 15.983], [-3.771, -4.731, 15.986], [-3.059, -0.09, 16.502], [-4.111, -3.005, 16.53], [-1.355, -2.544, 16.562], [-4.721, 2.191, 16.514], [-3.344, -8.368, 16.554], [-6.778, -3.568, 16.553], [-5.642, -2.287, 17.675], [-2.195, -7.112, 17.671], [-4.631, 0.548, 17.691], [-1.187, -4.254, 17.719], [-3.922, -4.733, 17.698], [-6.654, -5.22, 17.71], [-0.147, -1.338, 17.751], [-2.897, -1.817, 17.735], [-1.852, 1.093, 17.66], [-5.839, -0.617, 18.311], [-2.413, -5.428, 18.302], [-4.797, 2.272, 18.331], [-1.382, -2.516, 18.367], [-4.125, -3.004, 18.342], [-6.846, -3.482, 18.349], [-3.426, -8.313, 18.341], [-3.099, -0.111, 18.335], [-5.14, -5.925, 18.271], [-5.336, -4.203, 18.964], [-8.069, -4.684, 18.962], [-4.324, -1.293, 18.959], [-7.064, -1.778, 18.964], [-3.629, -6.605, 18.951], [-3.276, 1.602, 18.947], [-6.03, 1.106, 18.966], [-2.61, -3.712, 18.982], [-1.578, -0.788, 18.969], [-5.849, -0.574, 20.135], [-2.429, -5.407, 20.139], [-4.823, 2.34, 20.145], [-1.405, -2.494, 20.169], [-4.131, -2.989, 20.155], [-6.87, -3.48, 20.159], [-3.454, -8.302, 20.154], [-3.112, -0.076, 20.143], [-5.165, -5.884, 20.123], [-6.044, 1.157, 20.773], [-2.622, -3.688, 20.798], [-8.098, -4.653, 20.787], [-1.601, -0.766, 20.782], [-4.329, -1.264, 20.771], [-7.07, -1.771, 20.783], [-3.653, -6.592, 20.782], [-3.305, 1.646, 20.771], [-5.356, -4.171, 20.791], [-5.545, -2.453, 21.402], [-8.299, -2.939, 21.41], [-4.532, 0.459, 21.4], [-7.256, -0.042, 21.41], [-3.844, -4.876, 21.439], [-6.586, -5.349, 21.43], [-6.253, 2.882, 21.434], [-2.82, -1.958, 21.427], [-1.802, 0.946, 21.434], [-6.06, 1.194, 22.587], [-2.635, -3.656, 22.643], [-8.125, -4.63, 22.606], [-1.622, -0.739, 22.601], [-4.336, -1.234, 22.589], [-7.078, -1.743, 22.595], [-3.684, -6.568, 22.606], [-3.322, 1.676, 22.585], [-5.376, -4.158, 22.615], [-0.125, -1.441, 23.266], [-2.828, -1.92, 23.245], [-2.156, -7.266, 23.218], [-1.839, 0.954, 23.26], [-4.538, 0.487, 23.2], [-1.098, -4.375, 23.234], [-3.866, -4.845, 23.279], [-6.615, -5.326, 23.268], [-5.546, -2.442, 23.207], [-5.726, -0.706, 23.802], [-2.335, -5.544, 23.838], [-4.761, 2.181, 23.811], [-1.315, -2.652, 23.861], [-4.048, -3.127, 23.896], [-6.79, -3.632, 23.859], [-3.401, -8.454, 23.876], [-3.058, -0.225, 23.88], [-5.092, -6.037, 23.866]]}}, {"contact_face": "(111)", "contact_strains_percent": [6.1, -4.9], "area_angstrom2": 53.6, "formula": "C60H84Si60V35", "electron_barrier_eV": 0.68, "hole_barrier_eV": 1.54, "interface_energy_J_per_m2": 1.92, "rough_electron_barriers_at_the_semiconductors_upper_and_lower_faces_from_the_field_in_its_middle_eV": [0.74, 0.63], "k_mesh": [6, 4, 1], "largest_force_eV_per_angstrom": 0.141, "relaxation_settled": true, "thickest_mixed_layer_angstrom": 0.0, "contact_atoms": 119, "contact_atoms_over_3.6_angstrom_from_the_semiconductors": 102, "structure_from_the_learned_potential": {"lattice_angstrom": [[3.079, 4.354, 0.0], [-9.236, 4.354, 0.0], [3.153, -2.279, 40.015]], "species": ["H", "H", "H", "V", "V", "V", "V", "V", "V", "V", "H", "H", "H", "H", "H", "H", "H", "H", "H", "H", "H", "H", "H", "H", "H", "H", "H", "H", "Si", "Si", "Si", "C", "C", "Si", "C", "C", "C", "C", "Si", "C", "Si", "Si", "C", "Si", "Si", "Si", "Si", "Si", "C", "C", "C", "C", "C", "C", "C", "C", "Si", "Si", "Si", "Si", "Si", "C", "Si", "C", "Si", "C", "Si", "C", "Si", "C", "Si", "C", "Si", "C", "Si", "C", "Si", "C", "Si", "C", "Si", "C", "Si", "C", "Si", "C", "Si", "C", "Si", "C", "Si", "C", "Si", "C", "Si", "C", "Si", "C", "Si", "C", "Si", "C", "Si", "C", "Si", "C", "Si", "C", "Si", "C", "Si", "C", "Si", "C", "Si", "C", "Si", "C", "Si", "C", "Si", "C", "Si", "C", "Si", "Si", "Si", "Si", "C", "C", "C", "C", "C", "C", "C", "C", "Si", "Si", "Si", "Si", "C", "Si", "C", "C", "C", "Si", "Si", "Si", "H", "H", "H", "H", "H", "H", "H", "H", "H", "H", "H", "H", "H", "H", "H", "H", "H", "H", "H", "H", "V", "V", "V", "V", "V", "V", "V", "H", "H", "H", "H", "H", "H", "H", "H", "V", "V", "V", "V", "V", "V", "V", "H", "H", "H", "H", "H", "H", "H", "H", "H", "H", "H", "H", "H", "H", "V", "V", "V", "V", "V", "V", "V", "H", "H", "H", "H", "H", "H", "H", "H", "H", "H", "H", "H", "H", "H", "V", "V", "V", "V", "V", "V", "V", "H", "H", "H", "H", "H", "H", "H"], "cartesian_positions_angstrom": [[-6.284, 4.744, -16.268], [-1.966, 0.95, -16.278], [-5.796, 7.83, -16.258], [-3.19, 4.167, -15.768], [-5.843, 2.969, -15.773], [-0.684, 5.453, -15.796], [1.705, 3.609, -15.774], [-0.932, 2.386, -15.728], [-8.019, 5.024, -15.718], [-5.049, 6.125, -15.678], [-2.649, 2.454, -15.181], [-4.86, 4.409, -15.056], [-3.407, 5.819, -15.032], [-6.762, 6.392, -15.084], [0.702, 2.258, -15.02], [0.105, 3.981, -15.128], [-0.448, 0.638, -14.999], [-1.669, 4.23, -14.916], [-7.404, 3.394, -14.947], [-4.49, 2.414, -14.858], [-4.644, 5.731, -12.793], [-7.704, 5.69, -12.762], [-1.511, 1.382, -12.776], [-1.512, 5.672, -12.734], [-3.084, 3.847, -12.44], [-6.148, 3.847, -12.442], [-0.0, 3.856, -12.434], [-6.162, 8.209, -12.438], [-4.622, 6.547, -11.536], [-4.615, 2.179, -11.522], [1.536, 2.186, -11.532], [-6.154, 3.237, -11.528], [-3.081, 3.244, -11.522], [-1.538, 2.196, -11.529], [0.001, 3.247, -11.52], [-6.162, 7.598, -11.525], [-4.621, 5.44, -10.022], [-7.696, 5.439, -10.017], [-3.079, 4.36, -10.011], [-1.539, 1.09, -10.016], [-6.158, 4.355, -10.015], [-0.002, 0.005, -10.01], [-1.538, 5.438, -10.005], [0.002, 4.361, -10.007], [-4.618, 6.532, -8.475], [1.54, 2.177, -8.472], [-1.539, 2.178, -8.471], [-4.617, 2.177, -8.469], [-6.158, 7.62, -8.472], [-3.079, 3.268, -8.474], [0.001, 3.265, -8.473], [-6.156, 3.265, -8.476], [-4.617, 5.444, -6.935], [-1.537, 1.089, -6.932], [-7.696, 5.443, -6.932], [-1.539, 5.441, -6.932], [0.002, 0.0, -6.93], [-3.079, 4.354, -6.931], [-6.156, 4.354, -6.934], [0.002, 4.354, -6.931], [-4.618, 6.53, -5.39], [-6.158, 3.267, -5.391], [-1.54, 6.53, -5.389], [-3.079, 3.266, -5.39], [-7.696, 6.531, -5.388], [-6.157, 7.62, -5.39], [-1.54, 2.176, -5.388], [-0.001, 3.265, -5.39], [-6.157, 4.354, -3.848], [-4.618, 5.442, -3.848], [-3.079, 4.354, -3.848], [-1.539, 5.442, -3.848], [-9.236, 4.354, -3.848], [-7.696, 5.442, -3.848], [0.0, 4.354, -3.848], [-1.539, 1.088, -3.848], [-4.618, 6.531, -2.309], [-6.157, 3.265, -2.309], [-4.618, 2.177, -2.309], [-3.079, 3.265, -2.309], [-7.696, 6.531, -2.309], [-6.157, 7.619, -2.309], [-1.539, 2.177, -2.309], [0.0, 3.265, -2.309], [-6.157, 4.354, -0.77], [-4.618, 5.442, -0.77], [-3.079, 4.354, -0.77], [-1.539, 5.442, -0.77], [-6.157, 8.708, -0.77], [-7.696, 5.442, -0.77], [0.0, 4.354, -0.77], [-1.539, 1.088, -0.77], [-4.618, 6.531, 0.77], [-6.157, 3.265, 0.77], [-4.618, 2.177, 0.77], [-3.079, 3.265, 0.77], [-7.696, 6.531, 0.77], [-6.157, 7.619, 0.77], [-1.539, 2.177, 0.77], [0.0, 3.265, 0.77], [-6.157, 4.354, 2.309], [-4.618, 5.442, 2.309], [-3.079, 4.354, 2.309], [-1.539, 5.442, 2.309], [-9.236, 4.354, 2.309], [-7.696, 5.442, 2.309], [0.0, 4.354, 2.309], [-1.539, 1.088, 2.309], [-4.618, 6.531, 3.848], [-6.157, 3.265, 3.848], [-4.618, 2.177, 3.848], [-3.079, 3.265, 3.848], [-7.696, 6.531, 3.848], [-6.157, 7.619, 3.848], [-1.539, 2.177, 3.848], [0.0, 3.265, 3.848], [-6.158, 4.352, 5.39], [-4.619, 5.443, 5.389], [-3.08, 4.353, 5.39], [-1.54, 5.44, 5.388], [-9.235, 4.352, 5.39], [-7.696, 5.442, 5.39], [0.001, 4.352, 5.39], [-1.539, 1.088, 5.388], [-1.539, 2.177, 6.929], [-4.617, 6.53, 6.931], [-4.618, 2.176, 6.93], [1.539, 2.176, 6.932], [-3.079, 3.266, 6.93], [-6.156, 3.265, 6.93], [0.0, 3.266, 6.931], [-6.157, 7.617, 6.929], [-4.619, 5.436, 8.469], [-1.538, 1.084, 8.467], [-1.539, 5.438, 8.47], [-7.698, 5.44, 8.475], [-3.078, 4.357, 8.468], [-6.159, 4.356, 8.469], [0.001, 4.358, 8.466], [0.001, 0.002, 8.467], [-3.08, 3.238, 9.977], [-4.617, 6.534, 9.99], [0.0, 3.239, 9.976], [-6.159, 3.239, 9.978], [-6.154, 7.594, 9.98], [-1.54, 2.184, 9.985], [-4.62, 2.183, 9.99], [1.542, 2.186, 9.995], [-3.073, 3.845, 10.892], [-6.157, 3.846, 10.894], [-0.003, 3.845, 10.892], [-6.148, 8.199, 10.897], [-4.616, 5.694, 11.219], [-1.543, 1.336, 11.207], [-1.541, 5.704, 11.222], [-7.69, 5.716, 11.238], [-4.774, 6.277, 13.782], [-0.144, 4.239, 13.892], [-7.486, 3.939, 13.892], [-0.197, 1.922, 14.164], [-2.222, 3.519, 14.234], [-1.899, 6.696, 14.202], [-6.638, 7.446, 14.159], [-3.353, 1.983, 14.334], [-3.0, 5.244, 14.344], [-5.554, 4.196, 14.289], [-7.782, 5.906, 14.26], [1.778, 4.71, 14.323], [-3.551, 7.081, 14.825], [-3.923, 3.686, 14.946], [-1.334, 4.986, 14.948], [0.887, 3.219, 14.895], [-6.139, 5.884, 14.872], [-8.8, 4.534, 14.9], [-1.73, 1.951, 15.032], [-4.437, 5.601, 15.375], [-0.409, 3.838, 16.167], [2.234, 5.108, 16.252], [-2.543, 5.567, 16.373], [-3.021, 2.544, 16.305], [-4.878, 7.674, 16.046], [-5.225, 4.224, 16.389], [-7.427, 6.281, 16.235], [-2.08, 3.915, 17.09], [0.546, 5.159, 17.087], [-4.3, 5.77, 17.064], [-4.738, 2.645, 17.084], [-6.489, 7.652, 17.015], [-6.942, 4.541, 16.992], [0.112, 2.077, 17.059], [1.097, 3.51, 17.719], [-8.594, 4.768, 17.697], [-1.097, 5.353, 17.767], [-1.542, 2.262, 17.757], [-3.344, 7.236, 17.704], [-3.743, 4.114, 17.753], [-5.964, 5.994, 17.693], [-2.031, 3.923, 18.95], [0.612, 5.171, 18.94], [-4.234, 5.771, 18.915], [-4.677, 2.669, 18.936], [-6.431, 7.65, 18.879], [-6.872, 4.532, 18.87], [0.172, 2.058, 18.913], [-3.704, 4.121, 19.534], [-1.053, 5.371, 19.552], [-5.905, 5.985, 19.487], [-3.275, 7.226, 19.514], [1.147, 3.502, 19.511], [-8.534, 4.741, 19.488], [-1.489, 2.263, 19.534], [-0.512, 3.72, 20.138], [2.125, 4.959, 20.106], [-2.732, 5.576, 20.131], [-3.156, 2.474, 20.132], [-4.939, 7.443, 20.1], [-5.38, 4.333, 20.107], [-7.563, 6.2, 20.103], [-3.672, 4.126, 21.348], [-1.016, 5.382, 21.358], [-5.868, 5.984, 21.308], [-3.232, 7.214, 21.325], [1.181, 3.502, 21.321], [-8.485, 4.735, 21.311], [-1.455, 2.261, 21.348], [-5.36, 4.329, 21.932], [-2.69, 5.57, 21.95], [-7.535, 6.196, 21.939], [-4.902, 7.437, 21.918], [-0.473, 3.72, 21.974], [2.165, 4.956, 21.925], [-3.126, 2.487, 21.945], [-2.14, 3.916, 22.583], [0.501, 5.169, 22.517], [-4.393, 5.755, 22.514], [-4.816, 2.703, 22.551], [-6.586, 7.649, 22.5], [-7.016, 4.556, 22.561], [0.028, 2.04, 22.538]]}, "structure_relaxed_in_r2scan": {"lattice_angstrom": [[3.079, 4.354, 0.0], [-9.236, 4.354, 0.0], [3.158, -2.206, 40.052]], "species": ["H", "H", "H", "V", "V", "V", "V", "V", "V", "V", "H", "H", "H", "H", "H", "H", "H", "H", "H", "H", "H", "H", "H", "H", "H", "H", "H", "H", "Si", "Si", "Si", "C", "C", "Si", "C", "C", "C", "C", "Si", "C", "Si", "Si", "C", "Si", "Si", "Si", "Si", "Si", "C", "C", "C", "C", "C", "C", "C", "C", "Si", "Si", "Si", "Si", "Si", "C", "Si", "C", "Si", "C", "Si", "C", "Si", "C", "Si", "C", "Si", "C", "Si", "C", "Si", "C", "Si", "C", "Si", "C", "Si", "C", "Si", "C", "Si", "C", "Si", "C", "Si", "C", "Si", "C", "Si", "C", "Si", "C", "Si", "C", "Si", "C", "Si", "C", "Si", "C", "Si", "C", "Si", "C", "Si", "C", "Si", "C", "Si", "C", "Si", "C", "Si", "C", "Si", "C", "Si", "C", "Si", "Si", "Si", "Si", "C", "C", "C", "C", "C", "C", "C", "C", "Si", "Si", "Si", "Si", "C", "Si", "C", "C", "C", "Si", "Si", "Si", "H", "H", "H", "H", "H", "H", "H", "H", "H", "H", "H", "H", "H", "H", "H", "H", "H", "H", "H", "H", "V", "V", "V", "V", "V", "V", "V", "H", "H", "H", "H", "H", "H", "H", "H", "V", "V", "V", "V", "V", "V", "V", "H", "H", "H", "H", "H", "H", "H", "H", "H", "H", "H", "H", "H", "H", "V", "V", "V", "V", "V", "V", "V", "H", "H", "H", "H", "H", "H", "H", "H", "H", "H", "H", "H", "H", "H", "V", "V", "V", "V", "V", "V", "V", "H", "H", "H", "H", "H", "H", "H"], "cartesian_positions_angstrom": [[-6.226, 4.739, -16.447], [-1.898, 0.925, -16.458], [-5.733, 7.841, -16.424], [-3.193, 4.157, -15.965], [-5.722, 3.038, -15.951], [-0.591, 5.427, -15.988], [1.777, 3.607, -15.947], [-0.876, 2.393, -15.937], [-7.929, 5.038, -15.898], [-5.028, 6.154, -15.905], [-2.568, 2.411, -15.354], [-4.832, 4.485, -15.14], [-3.353, 5.854, -15.279], [-6.708, 6.375, -15.19], [0.762, 2.252, -15.25], [0.176, 3.963, -15.259], [-0.381, 0.664, -15.154], [-1.588, 4.126, -15.179], [-7.333, 3.391, -15.107], [-4.281, 2.546, -15.126], [-4.632, 5.713, -12.78], [-7.698, 5.693, -12.775], [-1.54, 1.354, -12.783], [-1.533, 5.696, -12.765], [-3.078, 3.855, -12.417], [-6.16, 3.852, -12.426], [0.002, 3.851, -12.416], [-6.161, 8.208, -12.428], [-4.624, 6.54, -11.535], [-4.619, 2.184, -11.529], [1.54, 2.18, -11.536], [-6.161, 3.233, -11.519], [-3.08, 3.236, -11.51], [-1.54, 2.184, -11.54], [0.002, 3.233, -11.508], [-6.161, 7.591, -11.52], [-4.626, 5.439, -10.012], [-7.699, 5.44, -10.011], [-3.083, 4.36, -10.004], [-1.536, 1.09, -10.011], [-6.162, 4.353, -10.008], [-0.0, 0.001, -10.008], [-1.538, 5.436, -10.007], [0.004, 4.358, -10.004], [-4.622, 6.53, -8.469], [1.54, 2.175, -8.467], [-1.538, 2.179, -8.467], [-4.619, 2.178, -8.469], [-6.159, 7.619, -8.468], [-3.079, 3.265, -8.466], [0.002, 3.265, -8.467], [-6.16, 3.263, -8.466], [-4.621, 5.443, -6.928], [-1.54, 1.091, -6.927], [-7.699, 5.444, -6.926], [-1.537, 5.442, -6.93], [-0.002, 0.0, -6.928], [-3.079, 4.357, -6.929], [-6.16, 4.355, -6.928], [0.002, 4.354, -6.928], [-4.616, 6.532, -5.388], [-6.155, 3.266, -5.389], [-1.539, 6.531, -5.389], [-3.08, 3.268, -5.39], [-7.698, 6.532, -5.386], [-6.157, 7.617, -5.389], [-1.542, 2.179, -5.387], [-0.002, 3.266, -5.389], [-6.157, 4.354, -3.848], [-4.618, 5.442, -3.848], [-3.079, 4.354, -3.848], [-1.539, 5.442, -3.848], [-9.236, 4.354, -3.848], [-7.696, 5.442, -3.848], [0.0, 4.354, -3.848], [-1.539, 1.088, -3.848], [-4.618, 6.531, -2.309], [-6.157, 3.265, -2.309], [-4.618, 2.177, -2.309], [-3.079, 3.265, -2.309], [-7.696, 6.531, -2.309], [-6.157, 7.619, -2.309], [-1.539, 2.177, -2.309], [0.0, 3.265, -2.309], [-6.157, 4.354, -0.77], [-4.618, 5.442, -0.77], [-3.079, 4.354, -0.77], [-1.539, 5.442, -0.77], [-6.157, 8.708, -0.77], [-7.696, 5.442, -0.77], [0.0, 4.354, -0.77], [-1.539, 1.088, -0.77], [-4.618, 6.531, 0.77], [-6.157, 3.265, 0.77], [-4.618, 2.177, 0.77], [-3.079, 3.265, 0.77], [-7.696, 6.531, 0.77], [-6.157, 7.619, 0.77], [-1.539, 2.177, 0.77], [0.0, 3.265, 0.77], [-6.157, 4.354, 2.309], [-4.618, 5.442, 2.309], [-3.079, 4.354, 2.309], [-1.539, 5.442, 2.309], [-9.236, 4.354, 2.309], [-7.696, 5.442, 2.309], [0.0, 4.354, 2.309], [-1.539, 1.088, 2.309], [-4.618, 6.531, 3.848], [-6.157, 3.265, 3.848], [-4.618, 2.177, 3.848], [-3.079, 3.265, 3.848], [-7.696, 6.531, 3.848], [-6.157, 7.619, 3.848], [-1.539, 2.177, 3.848], [0.0, 3.265, 3.848], [-6.157, 4.353, 5.388], [-4.618, 5.443, 5.391], [-3.077, 4.355, 5.388], [-1.538, 5.444, 5.392], [-9.235, 4.352, 5.391], [-7.696, 5.442, 5.389], [0.0, 4.354, 5.391], [-1.538, 1.088, 5.39], [-1.54, 2.174, 6.933], [-4.615, 6.535, 6.93], [-4.613, 2.179, 6.932], [1.537, 2.177, 6.931], [-3.075, 3.27, 6.93], [-6.152, 3.268, 6.93], [-0.003, 3.266, 6.932], [-6.158, 7.618, 6.932], [-4.619, 5.44, 8.468], [-1.536, 1.088, 8.48], [-1.538, 5.439, 8.472], [-7.694, 5.443, 8.477], [-3.079, 4.358, 8.471], [-6.157, 4.355, 8.473], [0.003, 4.359, 8.471], [0.003, 0.004, 8.471], [-3.078, 3.234, 9.976], [-4.618, 6.534, 9.998], [0.004, 3.236, 9.978], [-6.158, 3.234, 9.98], [-6.154, 7.592, 9.979], [-1.536, 2.187, 10.004], [-4.619, 2.186, 9.997], [1.544, 2.185, 10.007], [-3.077, 3.853, 10.882], [-6.162, 3.85, 10.888], [0.005, 3.853, 10.886], [-6.152, 8.207, 10.888], [-4.622, 5.684, 11.223], [-1.538, 1.357, 11.25], [-1.539, 5.708, 11.24], [-7.699, 5.705, 11.249], [-4.846, 6.393, 13.525], [-0.307, 4.185, 13.664], [-7.501, 4.08, 13.715], [-0.302, 1.931, 14.012], [-2.316, 3.513, 14.1], [-2.015, 6.759, 13.878], [-6.706, 7.514, 13.945], [-3.471, 1.993, 14.129], [-3.109, 5.233, 14.034], [-5.639, 4.28, 14.058], [-7.842, 5.991, 14.025], [1.678, 4.716, 14.108], [-3.627, 7.154, 14.635], [-4.103, 3.662, 14.794], [-1.472, 4.981, 14.726], [0.772, 3.226, 14.716], [-6.155, 6.0, 14.663], [-8.866, 4.587, 14.707], [-1.871, 1.909, 14.853], [-4.48, 5.627, 15.193], [-0.391, 3.858, 16.034], [2.27, 5.123, 16.125], [-2.547, 5.58, 16.218], [-3.014, 2.549, 16.18], [-4.864, 7.758, 15.869], [-5.252, 4.256, 16.237], [-7.4, 6.293, 16.095], [-2.001, 3.956, 16.924], [0.626, 5.219, 16.96], [-4.285, 5.759, 16.916], [-4.713, 2.686, 16.891], [-6.406, 7.71, 16.86], [-6.912, 4.548, 16.916], [0.204, 2.159, 16.932], [1.182, 3.572, 17.588], [-8.547, 4.818, 17.59], [-1.042, 5.392, 17.611], [-1.471, 2.301, 17.619], [-3.325, 7.233, 17.558], [-3.686, 4.121, 17.594], [-5.924, 6.023, 17.571], [-2.022, 3.935, 18.796], [0.623, 5.19, 18.812], [-4.221, 5.782, 18.767], [-4.675, 2.679, 18.779], [-6.409, 7.673, 18.748], [-6.852, 4.552, 18.758], [0.19, 2.083, 18.788], [-3.695, 4.128, 19.405], [-1.054, 5.377, 19.416], [-5.88, 6.002, 19.389], [-3.264, 7.245, 19.394], [1.161, 3.52, 19.392], [-8.515, 4.763, 19.392], [-1.48, 2.281, 19.411], [-0.504, 3.725, 20.017], [2.136, 4.964, 19.987], [-2.726, 5.587, 20.006], [-3.151, 2.475, 20.0], [-4.919, 7.453, 19.99], [-5.359, 4.341, 20.011], [-7.541, 6.21, 19.988], [-3.65, 4.141, 21.227], [-1.005, 5.378, 21.227], [-5.861, 5.987, 21.202], [-3.216, 7.245, 21.208], [1.173, 3.481, 21.2], [-8.493, 4.736, 21.203], [-1.451, 2.248, 21.213], [-5.32, 4.338, 21.826], [-2.67, 5.601, 21.819], [-7.528, 6.182, 21.791], [-4.88, 7.436, 21.791], [-0.474, 3.697, 21.834], [2.151, 4.92, 21.789], [-3.108, 2.483, 21.802], [-2.122, 3.94, 22.414], [0.499, 5.147, 22.377], [-4.354, 5.771, 22.377], [-4.777, 2.722, 22.415], [-6.569, 7.629, 22.351], [-6.988, 4.553, 22.397], [0.044, 2.018, 22.377]]}}], "notes_on_the_results": {"notes": ["at electron barriers under 0.02 eV the Fermi level is inside r²SCAN's own conduction band, whose electrons may hold the barrier up", "the search could add or remove atoms at the chemical potentials given, as if from a reservoir, and the interface energy includes what that gained; had the two crystals been their only source, with pure elements left over, the same cells would give 2.15 J/m², or less if those elements reacted in turn"]}, "run_times": ["structure search with the learned potential PET-MAD, 5 runs (104 to 293 atoms): 725 to 1,799 s each on 16 vCPUs (AMD EPYC, Intel Xeon).", "r²SCAN relaxation in our DFT code, 4 runs (104 to 293 atoms): 108 to 1,420 s each on 16 vCPUs (Intel Xeon).", "r²SCAN single point in our DFT code (222 atoms): 907 s on 16 vCPUs (Intel Xeon).", "r²SCAN single point in our DFT code, 3 runs (104 to 293 atoms): 82 to 609 s each on 16 vCPUs (Intel Xeon)."]}